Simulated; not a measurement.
{"formula": "Ca6Si6O17(OH)2", "space_group": "P-1", "property": "refractive index and optical absorption", "method": {"name": "r²SCAN by independent particles, moved to HSE06's gap, without excitons, local fields, phonons or spin–orbit coupling", "program": "dft", "known_error": "In our tests on 54 crystals with direct gaps over 1.2 eV, it missed the refractive index measured below the gap by 3% on average, while Abbe numbers were about a quarter too high, and absorption near the edge was often only half the measured."}, "notes": ["The onsets share the error of HSE06's gap. In our tests on 19 crystals other than halides to which it gave over 6 eV, HSE06 missed the measured gap, mostly an edge of absorption, by 0.65 eV on average, and was usually too narrow.", "The remaining notes are on the crystal's structure and ground state.", "The gap in r²SCAN is typically 20 to 30% too narrow, by our tests."], "values": {"refractive_index_at_long_wavelengths": 1.58, "electronic_permittivity": 2.51, "refractive_index_at_589_nm": 1.6, "birefringence_at_long_wavelengths": 0.008, "birefringence_at_589_nm": 0.008, "abbe_number": 69, "onset_of_direct_absorption_at_1_per_μm_eV": 6.78, "onset_above_band_gap_eV": 0.53, "onset_of_direct_absorption_at_10_per_μm_eV": 8.19, "direct_absorption_at_589_nm_per_μm": 0, "efficiency_of_an_ideal_solar_cell_0.5_μm_thick_by_direct_absorption_percent": 0.0}, "measured": ["Measured on Ca6Si6O17(OH)2 (xocotlite, monoclinic, P2/c): refractive index 1.583.", "Measured on Ca6Si6O17(OH)2 (xonotlite): size of the birefringence 0.01 (single crystal, at 589 nm)."], "structure": {"cell": {"a": 7.036, "b": 7.362, "c": 8.705, "alpha": 102.19, "beta": 90.49, "gamma": 90.06}, "sites": [["Ca", "1a", 0, 0, 0], ["Ca", "1c", 0, 0.5, 0], ["Ca", "2i", 0.1539, 0.343, 0.3583], ["Ca", "2i", 0.1565, 0.8387, 0.3661], ["H", "2i", 0.3606, 0.5497, 0.1878], ["Si", "2i", 0.2678, 0.2174, 0.7111], ["Si", "2i", 0.2691, 0.6377, 0.712], ["Si", "2i", 0.4452, 0.0451, 0.1825], ["O", "1d", 0.5, 0, 0], ["O", "2i", 0.1165, 0.7132, 0.8466], ["O", "2i", 0.117, 0.2094, 0.8467], ["O", "2i", 0.1681, 0.1394, 0.5421], ["O", "2i", 0.1693, 0.6327, 0.5434], ["O", "2i", 0.2209, 0.0495, 0.2036], ["O", "2i", 0.2245, 0.5526, 0.2007], ["O", "2i", 0.3441, 0.43, 0.7212], ["O", "2i", 0.4702, 0.11, 0.7277], ["O", "2i", 0.4717, 0.7531, 0.7294]], "relaxed_in": "r²SCAN", "starting_structure": "a calculated one from the Materials Project"}, "ground_state": {"method": "r²SCAN", "program": "dft", "energy_above_hull_meV_per_atom": 4, "magnetic_order": "none"}, "notes_on_the_results": {"notes": ["Every transition is moved up by 1.13 eV, which makes the least direct gap 6.25 eV, as in HSE06. That is also its band gap.", "The transition across r²SCAN's least direct gap, at Γ, is weak: its Kane energy 2|p|²/m is 0.45 eV, as a mean over polarisations. The first transition at that point whose mean Kane energy is 1 eV or more lies 1.46 eV higher.", "Direct absorption that is under 1 per μm, but can still matter in a thick piece, begins at the least direct gap of 6.25 eV.", "Some polarisation reaches 1 per μm at 6.33 eV, and at 7.44 eV all of them do, a spread of 1.11 eV. The first polarisation lies nearly perpendicular to the ab plane and the last at 7° from a, 86° apart.", "Up to 13 eV, the mean ε₂, smoothed by 0.1 eV, has a peak of 3.0 at 11.9 eV."]}, "run_times": {"this_property": ["HSE06 single point with band energies (33 atoms, 18 k-points, bands at 7 k-points): 59 s on 16 vCPUs (Intel Xeon).", "r²SCAN single point with independent-particle optics (33 atoms, 48 k-points, 226 bands, k·p interpolation between the k-points): 36 s on 16 vCPUs (Intel Xeon).", "r²SCAN single point with independent-particle optics (33 atoms, 48 k-points, 1 k-point for the optics, 91 empty bands): 55 s on 16 vCPUs (Intel Xeon).", "Together these used 40 vCPU-minutes."]}}